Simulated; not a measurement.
{"film": "amorphous In₂O₃", "defect": "an oxygen vacancy", "method": "Plane-wave PAW DFT in VASP 6.6.1, with the potentials In_d, Ga_d_GW, Zn, O and H, at 450 eV, in a periodic amorphous cell of about 72 metal atoms, made self-consistent at the one k-point (¼, ¼, ¼). Each run begins with a rough one in PBEsol, which in a charged cell gives a BRMIX warning, as it starts from neutral atoms. Every run is a single point at a structure that r²SCAN relaxed in our DFT code, in a cell that a learned potential had quenched. A defect's structure is a minimum from a search about one site. It needn't be the lowest there, nor its charge the stable one. The cell has one defect for about 100 O, and a uniform background cancels any charge. Its O are matched to the perfect film's by the least movement, which also names any vacant site, and a distance from the defect is from the nearest of that site and its H. r²SCAN and LAK are meta-GGAs, and HSE06 is a screened hybrid. A shift is a core electron's binding energy, as XPS sees it, less its element's mean in the perfect cell. An initial-state shift has no hole, and is that of the depth of r²SCAN's 1s level, for the metals too. A shift with the hole comes from the cost in total energy of taking an electron from one atom's O 1s, In 3d, Ga 2p or Zn 2p shell and out of the cell, while the valence electrons relax, without spin, and the atoms and the other core electrons are held. That cost less the 1s level's depth is set against its mean over eight O, or two atoms of that metal, drawn at random from the perfect cell, and the difference is added to the initial-state shift. A defect's cell is aligned with the perfect one on the levels of the half of the atoms that lie furthest from the defect. The atoms described are any hydroxyl's O, the nearest metal to any H on metal and, where electrons are trapped, the nearby metal or pair of metals whose spheres gain most s electrons in r²SCAN. Beside an H, those must also match the metals that hold the electrons in our DFT code. If that leaves no O or no metal, the most changed one is added, which is that within 4 Å whose 1s level the defect moves most, up or down. In, Ga and Zn count as bonded to O within 2.65, 2.35 and 2.5 Å, and to H within 2.45, 2.2 and 2.25, and H to O within 1.3.", "film's_making": "The film is modelled by 7 cubic, periodic and stoichiometric cells of 180 atoms, with no surface and no hydrogen of their own. A learned potential cooled each from a melt, at 30 K/ps from 1,900 to 700 K, at no pressure. Most compositions were cooled more slowly, but those like this one then tend to crystallise. 5 more of this film's cells were dropped for beginning to crystallise. r²SCAN relaxed the cells to zero pressure, though a cube keeps a shear stress of about 1 GPa, and aged them: it put a vacancy (neutral, and +2) or a proton at each O, or a hydride beside each metal atom, relaxed, undid that and relaxed again, and kept any form that was over 0.04 eV lower with no O–O or metal–metal bond. A wider search can still find lower ones. A sputtered or ALD film isn't made so, and its structure may differ.", "known_errors": "An initial-state shift can have the wrong sign beside a defect: in our first 450 or so defects, r²SCAN's hole added 0.4 to 1.0 eV at a hydroxyl, and took 0.3 to 1.0 eV from a metal with trapped electrons, 0.2 ± 0.1 from a hydride's metal and 0.1 ± 0.2 from an O beside a vacancy. Beside a charged defect that was alone, with no free carriers, the shifts would be roughly 0.2 eV higher for each positive charge and lower for each negative one, which can be 100% of them, and that isn't added. The few drawn atoms leave the zero of the shifts with a hole unsure by about 0.04 eV, or 8% of a shift of 0.5 eV. In five defects' cells, a cutoff of 600 eV or four k-points moved r²SCAN's shifts by at most 0.01 eV, or 2% of their mean size. Between gases, such shifts were within about 5% of those of PySCF with all electrons, though each metal had only two or three gases. No larger cell was tried, and no second code has repeated a film.", "lab_check": "Against hydroxyls' measured O 1s shifts in eight crystalline hydroxides and oxyhydroxides, r²SCAN's were 14% (0.16 eV) off on average, mostly too small, which passes our bar of 25%. LAK's and HSE06's were 12% off. In amorphous InGaZnO₄, ZnGa₂O₄ and ZnAl₂O₄, seven separations of O 1s from a metal's line, less the same in that metal's own oxide, were 92% (0.23 eV) off in r²SCAN, which misses that bar, though the sources themselves scatter by 0.1 to 0.3 eV. The shifts of metal–metal bonds in GaSe and InSe had the right sign and were 33% too small, but are too few for a test. No shift at a vacancy or a hydride was checked.", "series": "XPS shifts: oxygen vacancies in amorphous In₂O₃", "cell": {"name": "cell 6, site 162", "atoms_with_no_defect": "In72 O108", "side_Å": 13.45, "film's_density_g/cm³": 6.77}, "charge": "+2", "metals_about_the_vacant_site_in_the_perfect_film": "In3", "atoms_within_4_Å_of_the_defect_or_described_below,_by_their_numbers_in_this_cell,_xyz_in_Å": "the vacant site: 0.00 0.00 0.00; O 134: 0.18 0.18 1.60; In 0: 0.74 -1.75 0.77; In 50: -1.55 1.16 1.03; In 40: 0.82 1.61 -1.63; O 162: -0.78 2.24 -0.58; O 100: -0.32 -2.23 -0.94; In 17: -2.05 -1.28 -1.47; O 122: -0.82 0.10 -2.76; O 112: -2.90 0.26 -0.35; O 130: 2.65 -1.29 -0.57; O 76: 2.61 1.65 -0.52; In 38: 3.22 0.21 0.89; O 109: -0.74 -2.66 2.03; O 88: 2.31 -1.28 2.24; O 158: -2.79 -0.01 2.41; In 35: 1.28 0.17 3.51; O 157: 1.92 0.62 -3.19", "atoms": [{"line": "O 1s of atom 162", "is": "the most changed O within 4 Å", "neighbours_(and_how_many_O_each_metal_has)": "In at 2.01 Å (5 O), In at 2.08 Å (5 O), In at 2.09 Å (5 O)", "from_the_defect_Å": 2.44, "in_the_perfect_film": "In at 2.03 Å (5 O), In at 2.06 Å (6 O), In at 2.12 Å (6 O)", "moved_from_there_Å": 0.24, "initial-state_shift_in_r²SCAN_eV": 0.11, "of_which_the_change_from_the_perfect_film_eV": 0.81, "shift_with_the_hole_eV": {"r²SCAN": 0.2, "LAK": 0.21, "HSE06": 0.21}}, {"line": "In 3d of atom 40", "is": "the most changed metal within 4 Å", "neighbours": "O at 2.01, 2.10, 2.15, 2.22 and 2.51 Å; nearest metal In at 3.15 Å", "from_the_defect_Å": 2.44, "in_the_perfect_film": "O at 2.06, 2.12, 2.16, 2.22, 2.39 and 2.44 Å; nearest metal In at 3.25 Å", "moved_from_there_Å": 0.32, "initial-state_shift_in_r²SCAN_eV": 0.66, "of_which_the_change_from_the_perfect_film_eV": 0.69, "shift_with_the_hole_eV": {"r²SCAN": 0.59, "LAK": 0.6, "HSE06": 0.65}}], "other_atoms_within_4_Å": {"columns": "the atom (and its neighbours), its distance from the defect in Å, its initial-state shift in r²SCAN, and the change in that from the perfect film, in eV", "rows": ["O 134 (In3, was In4) 1.62 0.01 0.64", "In 0 (6 O) 2.05 -0.04 0.44", "In 50 (5 O, was 6 O) 2.20 -0.09 0.48", "O 100 (In3) 2.44 -0.01 0.48", "In 17 (5 O) 2.83 0.09 0.22", "O 122 (In4) 2.88 0.45 0.17", "O 112 (In4) 2.94 0.04 0.38", "O 130 (In4) 3.00 0.28 0.10", "O 76 (In3) 3.13 -0.05 0.20", "In 38 (5 O) 3.35 0.08 0.03", "O 109 (In4, was In3) 3.42 -0.09 0.03", "O 88 (In4) 3.46 0.14 -0.20", "O 158 (In4) 3.68 0.30 0.39", "In 35 (6 O) 3.74 -0.14 0.18", "O 157 (In4) 3.77 0.93 0.19"]}, "initial-state_shifts_in_r²SCAN_of_the_cell's_107_O": {"mean_change_from_the_perfect_film_of_the_11_within_4_Å_eV": 0.29, "greatest_eV": {"here": 0.93, "at_the_same_sites_in_the_perfect_film": 0.74}, "number_over_+0.8_eV": {"here": 1, "at_the_same_sites_in_the_perfect_film": 0}}, "rough_addition_to_the_shifts_beside_the_defect_if_it_were_alone,_with_no_background_or_free_carriers,_as_a_point_charge_in_the_film's_calculated_static_permittivity_eV": 0.31, "mean_seconds_for_one_hole_on_16_vCPUs,_with_the_last_two_starting_from_r²SCAN's_orbitals": {"the start in PBEsol": 225, "r²SCAN": 306, "LAK": 420, "HSE06": 1968}, "run_times": ["r²SCAN ground state, with core levels and field gradients, in VASP, 2 runs (179 to 180 atoms): 550 to 808 s each on 16 vCPUs (AMD EPYC).", "single points with a core hole in r²SCAN, then LAK, then HSE06, in VASP, 2 runs (179 atoms): 2,697 to 3,146 s each on 16 vCPUs (Intel Xeon).", "LAK ground state, with core levels and field gradients, in VASP (179 atoms): 742 s on 16 vCPUs (AMD EPYC).", "HSE06 ground state, with core levels and field gradients, in VASP (179 atoms): 2,844 s on 16 vCPUs (Intel Xeon)."]}